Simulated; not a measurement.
{"formula": "P2N6H10S", "space_group": "P2_1/c", "property": "relaxed structure and formation energy", "method": {"name": "r²SCAN+rVV10", "program": "dft", "known_error": "On molecular and organic crystals with hydrogen in our tests, none with a Hubbard U, it put 14 formation energies 0.1 eV per atom below their measured enthalpies, and made volumes 5% too small, on average. Its competing phases and elements may have used any of our builds. Put on one zero, their energies agreed within 0.13 meV per atom in nine of ten, but about one magnetic run in fifty ended in another state."}, "notes": ["The hull is built from a list of measured and predicted phases of these elements, in the same method. Most of those were relaxed by a learned potential and then loosely by DFT, which in a few left the potential's cell as it was.", "The formation energy leaves out zero-point energy, which matters with so much hydrogen, and in our tests those of compounds rich in N–H bonds lay 0.06 to 0.19 eV per atom below their measured enthalpies.", "The cohesive energy is relative to free atoms, and not to free molecules.", "A label such as P1 counts that element's sites, in the structure's order.", "Our list of phases has no other structure of this formula, so none was compared.", "In a crystal of molecules, the gap in r²SCAN+rVV10 was typically 35 to 45% narrower than by G₀W₀ in our tests."], "values": {"formation_energy_eV_per_atom": -0.447, "energy_above_hull_meV_per_atom": 0, "cohesive_energy_eV_per_atom": 3.73, "band_gap_eV": 4.75, "gap_is_direct": true, "least_direct_gap_eV": 4.75, "density_g_per_cm3": 1.77, "volume_Å3_per_atom": 9.31, "magnetic_order": "none", "dimensions_of_bonding": 0, "is_polar": false, "nearest_neighbours_Å": {"N–H": 1.01, "P–N": 1.59, "P–S": 2.01}, "neighbours": {"P1": "3 N (1 at 1.61, 1 at 1.65 and 1 at 1.67 Å) and 1 S at 2.01 Å", "P2": "4 N (1 at 1.59, 2 at 1.63 and 1 at 1.65 Å)", "N1, N2, N4, N5 and N6": "2 H at 1.01 to 1.03 Å (109 to 115° apart) and 1 P at 1.63 to 1.67 Å", "N3": "2 P at 1.59 and 1.61 Å (130° apart)", "H1, H2, H3 and H8": "1 N at 1.02 to 1.03 Å, facing 1 N at 2.02 to 2.25 Å (N–H···N 156 to 173°)", "H4, H5, H6, H7, H9 and H10": "1 N at 1.01 to 1.02 Å, facing 1 S at 2.57 to 2.67 Å (N–H···S 127 to 166°)", "S": "1 P at 2.01 Å"}, "lowest_mixture_of_other_formulas": [{"formula": "PN3H6S", "space_group": "Pbca", "share_of_atoms": 0.579, "formation_energy_eV_per_atom": -0.44, "structure_is_from": "the Materials Project"}, {"formula": "P3N9H12", "space_group": "P2_1/c", "share_of_atoms": 0.421, "formation_energy_eV_per_atom": -0.457, "structure_is_from": "the Materials Project"}], "energy_above_that_mixture_meV_per_atom": 0}, "structure": {"cell": {"a": 9.954, "b": 7.555, "c": 9.862, "beta": 107.38}, "sites": [["P", "4e", 0.1345, 0.0851, 0.2152], ["P", "4e", 0.3074, 0.6985, 0.6583], ["N", "4e", 0.0125, 0.5631, 0.2424], ["N", "4e", 0.0803, 0.2203, 0.0761], ["N", "4e", 0.1689, 0.6159, 0.6813], ["N", "4e", 0.2995, 0.5895, 0.1267], ["N", "4e", 0.339, 0.6026, 0.523], ["N", "4e", 0.4389, 0.6881, 0.8076], ["H", "4e", -0.0053, 0.1758, -0.0031], ["H", "4e", 0.0186, 0.0389, 0.6769], ["H", "4e", 0.0581, 0.6766, 0.2208], ["H", "4e", 0.1569, 0.242, 0.5329], ["H", "4e", 0.2691, 0.542, 0.0261], ["H", "4e", 0.263, 0.5242, 0.4601], ["H", "4e", 0.2971, 0.4998, 0.2027], ["H", "4e", 0.3993, 0.6631, 0.4693], ["H", "4e", 0.4516, 0.5649, 0.8517], ["H", "4e", 0.4687, 0.2347, 0.7032], ["S", "4e", 0.2975, 0.2078, 0.3538]], "relaxed_in": "r²SCAN+rVV10", "before_relaxation": {"source": "a calculated one from the Materials Project", "space_group": "P2_1/c", "cell": {"a": 10.256, "b": 7.802, "c": 10.373, "beta": 107.52}, "sites": [["P", "4e", 0.1395, 0.083, 0.2178], ["P", "4e", 0.3048, 0.696, 0.6597], ["N", "4e", 0.0049, 0.5614, 0.2428], ["N", "4e", 0.0844, 0.2179, 0.0864], ["N", "4e", 0.1704, 0.6113, 0.6788], ["N", "4e", 0.2957, 0.5981, 0.1268], ["N", "4e", 0.3402, 0.6049, 0.5315], ["N", "4e", 0.4314, 0.6908, 0.8047], ["H", "4e", 0.0039, 0.1699, 0.0095], ["H", "4e", 0.0097, 0.0375, 0.6795], ["H", "4e", 0.0459, 0.673, 0.2196], ["H", "4e", 0.1599, 0.2408, 0.5481], ["H", "4e", 0.27, 0.5531, 0.0302], ["H", "4e", 0.2719, 0.5226, 0.4712], ["H", "4e", 0.2953, 0.5101, 0.1994], ["H", "4e", 0.4045, 0.6614, 0.4853], ["H", "4e", 0.4416, 0.5724, 0.8501], ["H", "4e", 0.4775, 0.2328, 0.7057], ["S", "4e", 0.2972, 0.2011, 0.3525]]}}, "notes_on_the_results": {"notes": ["DFT reaches this structure both by itself and after a learned potential has taken the relaxation's first steps. No distortion of lower symmetry was looked for, except any that an order of spins or orbitals brings, so the crystal may be unstable against one.", "Through its 3 N and 1 S, P1 shares a corner with 1 P (P–N–P 130°). Through its 4 N, P2 shares a corner with 1 P (P–N–P 130°).", "The strongest bonds, judged by their lengths, form separate P₂N₆H₁₀S groups, and the shortest contact between those is N–H at 2.02 Å. Between atoms other than H it is N–N at 3.04 Å.", "The formation energy is relative to black P (measured enthalpies usually start from red P or else from white P, which lies higher), N₂ molecules, H₂ molecules and orthorhombic S₈.", "The relaxed crystal is itself among the listed phases, one from the Materials Project, and the Materials Project or the COD lists a sample in its space group.", "No moments survive from a start with parallel spins.", "The band gap is direct, at Γ."]}, "run_times": {"relaxation_and_ground_state": ["The learned potential PET-MAD, first guess at the structure, which DFT may not use (76 atoms): 35 s on 4 vCPUs (AMD EPYC).", "r²SCAN+rVV10 single point, 2 runs (76 atoms, 18 k-points, spin-polarised): 12 to 16 s each on 16 vCPUs (AMD EPYC).", "r²SCAN+rVV10 relaxation, 4 runs (76 atoms): from 13 s (12 k-points, 5 steps) to 38 s (18 k-points, 12 steps) on 16 vCPUs, summing to 91 s.", "r²SCAN+rVV10 single point with band energies, 2 runs (76 atoms, 18 k-points): 11 s (bands at 5 k-points) and 29 s (bands at 68 k-points) on 16 vCPUs (AMD EPYC).", "Together these used 45 vCPU-minutes."]}}